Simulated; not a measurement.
{"formula": "Sc6Zn2CN", "space_group": "Fm-3m", "property": "plasma frequency and Fermi velocity", "method": {"name": "r²SCAN", "program": "The DFT code and BoltzTraP2 26.3.1", "known_error": "In our tests on 28 metals, its plasma frequencies missed the measured ones by 13% in the median and were mostly too high, most of all in the magnets Fe and FeSn, at 1.7 and 2.6 times the measured."}, "notes": ["BoltzTraP2 interpolated the bands from 120 irreducible k-points. The sums over the Fermi surface are at 300 K, without spin–orbit coupling. The plasma frequency is Drude's, unscreened. All electrons are taken to have one mean free path λ, which isn't calculated. Correlations that make electrons heavier are left out.", "These are the figures of the magnetic order that is given, and can change much with that order."], "caution": "The crystal's structure or ground state is in some doubt; see the notes after the results.", "structure": {"cell": {"a": 8.882}, "sites": [["Sc", "24e", 0.2506, 0, 0], ["Zn", "8c", 0.25, 0.25, 0.25], ["C", "4a", 0, 0, 0], ["N", "4b", 0.5, 0.5, 0.5]], "relaxed_in": "r²SCAN", "starting_structure": "a calculated one from the Alexandria database"}, "values": {"plasma_frequency_eV": 1.78, "rms_fermi_velocity_1e5_m_per_s": 1.63, "resistivity_times_mean_free_path_1e-16_ohm_m2": 28.9, "spin_polarisation_of_current_percent": -92}, "ground_state": {"method": "r²SCAN", "program": "dft", "energy_above_hull_meV_per_atom": 13, "magnetic_order": "ferromagnetic", "kind_of_order_is_decided_in_this_method": false}, "notes_on_the_results": {"notes": ["The mean plasma frequency is 0.35 eV for the majority spin and 1.74 eV for the minority spin, which add in squares. In these sums the two spins have 0.06 and 0.73 states per eV and atom, with root-mean-square velocities of 1.16 and 1.67 × 10⁵ m/s. With one relaxation time, the current's spin polarisation is 92%, in favour of the minority spin.", "The remaining notes are on the crystal's structure and ground state.", "The magnetic order is undecided, since the lowest states are too close to rank with confidence. DFT often gives a metal weak moments that the real one lacks, so this one's may not be real."]}, "run_times": {"this_property": ["r²SCAN single point with band energies (10 atoms, 8×8×8 k-mesh, bands at 22 k-points, spin-polarised): 19 s on 4 vCPUs (AMD EPYC).", "r²SCAN single point with band energies, 4 runs (10 atoms, 8×8×8 k-mesh, spin-polarised): from 10 s (bands at 56 k-points) to 32 s (bands at 320 k-points) on 16 vCPUs (AMD EPYC), summing to 77 s.", "BoltzTraP2, band interpolation and Boltzmann transport, 3 runs (10 atoms, 16 bands): from 6 s (22 irreducible k-points) to 8 s (120 irreducible k-points) on 4 vCPUs (AMD EPYC), summing to 21 s.", "Together these used 23 vCPU-minutes."]}}